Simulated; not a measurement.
{"formula": "Ca3GaN3", "space_group": "Cmce", "property": "refractive index and optical absorption", "method": {"name": "r²SCAN by independent particles, moved to HSE06's gap, without excitons, local fields, phonons or spin–orbit coupling", "program": "dft", "known_error": "In our tests on 54 crystals with direct gaps over 1.2 eV, it missed the refractive index measured below the gap by 3% on average, while Abbe numbers were about a quarter too high, and absorption near the edge was often only half the measured."}, "notes": ["The onsets share the error of HSE06's gap. In our tests on 150 semiconductors to which it gave 1 to 4 eV, HSE06 missed the measured gap by 0.3 eV on average, and was up to about 1 eV too narrow in ionic ones.", "The remaining notes are on the crystal's structure and ground state.", "The gap in r²SCAN is typically 20 to 30% too narrow, by our tests."], "caution": "The crystal's structure or ground state is in some doubt; see the notes after the results.", "structure": {"cell": {"a": 15.017, "b": 5.59, "c": 9.718}, "sites": [["Ca", "8f", 0, 0.1363, 0.1575], ["Ca", "16g", 0.1807, 0.1477, 0.8648], ["Ga", "8d", 0.4104, 0, 0], ["N", "8f", 0, 0.2113, 0.4034], ["N", "16g", 0.1588, 0.2176, 0.6183]], "relaxed_in": "r²SCAN", "starting_structure": "a calculated one from the Alexandria database"}, "values": {"refractive_index_at_long_wavelengths": 2.3, "electronic_permittivity": 5.28, "refractive_index_at_589_nm": 2.4, "refractive_index_at_589_nm_by_polarisation": {"along a": 2.43, "along b": 2.42, "along c": 2.36}, "birefringence_at_long_wavelengths": 0.062, "birefringence_at_589_nm": 0.072, "abbe_number": 16, "onset_of_direct_absorption_at_1_per_μm_eV": 3.55, "onset_above_band_gap_eV": 0.2, "onset_of_direct_absorption_at_10_per_μm_eV": 3.97, "direct_absorption_at_589_nm_per_μm": 0, "efficiency_of_an_ideal_solar_cell_0.5_μm_thick_by_direct_absorption_percent": 1.1}, "ground_state": {"method": "r²SCAN", "program": "dft", "energy_above_hull_meV_per_atom": 61, "magnetic_order": "none"}, "notes_on_the_results": {"notes": ["Every transition is moved up by 0.80 eV, which makes the least direct gap 3.36 eV, as in HSE06. That is also its band gap, to within 0.02 eV.", "The transition across r²SCAN's least direct gap, at Γ, is forbidden or nearly so: its Kane energy 2|p|²/m is under 0.01 eV. The first transition at that point whose mean Kane energy is 1 eV or more lies 0.30 eV higher.", "Some polarisation reaches 1 per μm at 3.53 eV, and at 3.65 eV all of them do, a spread of 0.13 eV. By axis, it is first reached at 3.65 eV along a, 3.54 eV along b and 3.53 eV along c.", "Up to 10 eV, the mean ε₂, smoothed by 0.1 eV, has a peak of 8.6 at 6.2 eV.", "The remaining notes are on the crystal's structure and ground state.", "The crystal lies 61 meV per atom above another structure of this formula, one from the Materials Project in space group P6_3/m."]}, "run_times": {"this_property": ["HSE06 single point (28 atoms, 32 k-points): 37 s on 16 vCPUs (Intel Xeon).", "r²SCAN single point with independent-particle optics (28 atoms, 48 k-points, 262 bands, k·p interpolation between the k-points): 4.2 min on 4 vCPUs (Intel Xeon).", "r²SCAN single point with independent-particle optics (28 atoms, 48 k-points, 1 k-point for the optics, 105 empty bands): 73 s on 4 vCPUs (Intel Xeon).", "Together these used 32 vCPU-minutes."]}}